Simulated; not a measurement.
{"formula": "BaHgO2", "space_group": "R-3m", "property": "electric field gradients and quadrupole couplings", "method": {"name": "r²SCAN", "program": "dft", "known_error": "These runs use's own PAW data, which differ from the ground state's."}, "notes": ["The gradients are for atoms at rest. Vzz is the tensor's principal value of largest size. A coupling is the size of eQVzz/h, for the isotope's tabulated quadrupole moment Q (Stone, IAEA, INDC(NDS)-0833, 2021).", "Spin–orbit coupling is left out, which can move the gradients at and beside Hg. In our tests it moved some heavy elements' by next to nothing, and Bi's in Bi₂Se₃ by over half.", "We haven't compared a gradient at Hg with measurement, so the known error doesn't cover it.", "The remaining notes are on the crystal's structure and ground state.", "The gap in r²SCAN is typically 20 to 30% too narrow, by our tests."], "caution": "The crystal's structure or ground state is in some doubt; see the notes after the results.", "structure": {"cell": {"a": 4.125, "c": 19.403}, "sites": [["Ba", "3a", 0, 0, 0], ["Hg", "3b", 0, 0, 0.5], ["O", "6c", 0, 0, 0.3988]], "relaxed_in": "r²SCAN", "starting_structure": "a calculated one from the Materials Project"}, "values": {"sites": {"Ba": {"Vzz_1e21_V_per_m2": 10.7, "asymmetry": 0.0, "isotope": "137Ba", "quadrupole_coupling_size_MHz": 61.0, "highest_NQR_line_MHz": 30.5}, "Hg": {"Vzz_1e21_V_per_m2": -78.4, "asymmetry": 0.0, "Vzz_axis": "along c (towards a neighbouring O)", "isotope": "201Hg", "quadrupole_coupling_size_MHz": 734, "highest_NQR_line_MHz": 367}, "O": {"Vzz_1e21_V_per_m2": 13.5, "asymmetry": 0.0, "isotope": "17O", "quadrupole_coupling_size_MHz": 8.35, "highest_NQR_line_MHz": 2.51}}}, "ground_state": {"method": "r²SCAN", "program": "dft", "energy_above_hull_meV_per_atom": 0, "magnetic_order": "none"}, "notes_on_the_results": {"notes": ["The remaining notes are on the crystal's structure and ground state.", "Only estimates put some other structures of this formula higher, so one may still be lower. They rest partly on a stored DFT result in the DFT code's r²SCAN+rVV10, shifted by a fit to the scale of the DFT code's r²SCAN, and partly on structures that a learned potential relaxed, and DFT didn't."]}, "run_times": {"this_property": ["r²SCAN single point with electric field gradients (4 atoms, 500 k-points): 6 s on 4 vCPUs (Intel Xeon)."]}}